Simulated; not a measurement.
{"formula": "BiAlO3", "space_group": "Pnma", "property": "orbital make-up of the electronic states", "method": {"name": "r²SCAN, with Löwdin's projections of the states", "program": "our DFT code", "known_error": "In our tests on 61 crystals, our DFT code and VASP agreed within 0.05 eV on a centre and 1 point on a share nine times in ten, but another choice of orbitals often changes a share by 10 to 60% of itself, and typically moves a centre by 0.1 eV, or by 0.3 for an early metal's d and 0.7 for a metal's p."}, "notes": ["Our DFT code projects the states on free atoms' orbitals, made orthogonal by Löwdin's method, and our own script averages over energy, so counts and shares are approximate.", "A shell's centre is the mean energy of the middle 80% of its filled states, over all its element's atoms, and its marks are the means around their 10% and 90% points. Its count includes its share of the bonds, so a formally empty shell has one too.", "What a shell has below the lowest energy that is counted, as in the 2s bands of N, O and F, is left out, so its count can be short.", "Energies are from the valence-band top, and states are counted down to −12 eV, or −17 for Bi 6s. A shell may have gaps between its marks, so its centre is a mean and needn't be a level. Weight in a distant band can pull a mark far out, and the centre too.", "The shares of the highest filled and the lowest empty state are means over any states that are degenerate with them. Those within 0.3 eV can differ, since a flatter band nearby can outweigh that state.", "The rest of the states lies in shells that aren't named, such as most elements' outer s, or in no orbital, as between the atoms.", "These states are calculated without spin–orbit coupling, which would split Bi 6p.", "The remaining notes are on the crystal's structure and ground state.", "With spin–orbit coupling a gap in r²SCAN is usually too narrow, so it needn't be nearer the real one than the gap without."], "caution": "The crystal's structure or ground state is in some doubt; see the notes after the results.", "structure": {"cell": {"a": 5.383, "b": 7.549, "c": 5.328}, "sites": [["Bi", "4c", 0.0397, 0.25, 0.494], ["Al", "4a", 0, 0, 0], ["O", "4c", 0.4845, 0.25, 0.563], ["O", "8d", 0.2192, 0.5329, 0.7188]], "relaxed_in": "r²SCAN", "starting_structure": "a calculated one from the Alexandria database"}, "values": {"filled_shells": {"Bi 6s": {"electrons_per_atom": 1.8, "centre_eV": -8.47, "lower_mark_eV": -10.3, "upper_mark_eV": -0.9}, "Bi 6p": {"electrons_per_atom": 1.2, "centre_eV": -4.21, "lower_mark_eV": -5.9, "upper_mark_eV": -2.1}, "Al 3p": {"electrons_per_atom": 0.7, "centre_eV": -5.01, "lower_mark_eV": -8.5, "upper_mark_eV": -2.8}, "O 2p": {"electrons_per_atom": 5.1, "centre_eV": -3.08, "lower_mark_eV": -6.1, "upper_mark_eV": -1.1}}, "shares_within_0.3_eV_of_the_valence_band_top_percent": {"O 2p": 82, "Bi 6s": 14, "Bi 6p": 1, "Al 3p": 1, "the rest": 2}, "shares_within_0.3_eV_of_the_conduction_band_bottom_percent": {"Bi 6p": 71, "O 2p": 14, "the rest": 14}, "shares_of_the_highest_filled_state_percent": {"O 2p": 84, "Bi 6s": 13, "Bi 6p": 1, "the rest": 2}, "shares_of_the_lowest_empty_state_percent": {"Bi 6p": 71, "O 2p": 14, "the rest": 15}}, "ground_state": {"method": "r²SCAN", "program": "our DFT code", "energy_above_hull_meV_per_atom": 73, "magnetic_order": "none"}, "notes_on_the_results": {"notes": ["The remaining notes are on the crystal's structure and ground state.", "Another structure of this formula, one built by analogy with a form of BiGaO₃, in space group Pcca, lies 27 meV per atom below the crystal.", "Another structure of this formula, a measured one (COD 4002369) in space group R3c, lies 20 meV per atom below the crystal.", "Without spin–orbit coupling, a wide gap in r²SCAN of an oxide of Bi is typically within about 10% of the measured edge of absorption."]}, "run_times": {"this_property": ["Our DFT code, r²SCAN single point with density of states (20 atoms, 100 k-points, 968-point k-mesh for the density of states): 21 s on 16 vCPUs (AMD EPYC)."]}}